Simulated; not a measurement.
{"material": "amorphous HfSiO₄", "defect": "F in place of O", "method": "These results are calculated by density functional theory, in the hybrid HSE06 unless a key names another functional. The film is modelled by 6 periodic cells, with no surface, which were chosen from 8 for a low energy, a wide gap and few dangling bonds. First the learned potential PET-MAD-S 1.6 quenched them from the melt at about 70 K/ps, with springs to keep hot anions from pairing. r²SCAN then aged each by keeping whichever of over 100 local disturbances lowered it, and r²SCAN+rVV10 relaxed it to zero stress. Plain r²SCAN then relaxed its atoms once more. Each site is a random O atom of a cell. The film only relaxes about the defect, and isn't melted or annealed with it, so an impurity that was there during growth may be bonded otherwise. Our plane-wave PAW DFT code relaxed each charge at fixed volume and spin, first in r²SCAN (500 eV) from distorted starts and from the neighbouring charges' structures, and then in HSE06 (450 eV) from the best of those, at Γ. Spin–orbit coupling and zero-point motion are left out. Charged cells have Kumagai and Oba's correction, and vertical levels that of Gake et al., both in our own code, with the film's dielectric constants from perturbation theory in r²SCAN, at Γ in one to three of its cells.", "known_error": "In our tests, mostly on vacancies, H and main-group guests in oxides and nitrides, a site's thermodynamic level in HSE06 moved by 0.05 eV in VASP at the same structures (root mean square), by 0.2 in a cell four times as large, and by 0.2 with 60% more starts, which moved a mean of six sites by 0.1. Most hardly moved, and a few by 1 eV or more. Those starts moved HSE06's vertical levels by 0.4 eV, and formation energies in both HSE06 and r²SCAN by 0.2, apart from two sites in Si₃N₄. Where we compared them, HSE06's gaps of such cells lay from about 1.5 eV under measured ones (SiO₂ and AlN) to about 1 over (Nb₂O₅), so whether a level near an edge is in a real film's gap isn't settled.", "check_against_measurements": "In HSE06, eleven vertical levels in amorphous oxides were 0.9 eV from measured absorption, photoemission and detrapping energies (root mean square), which misses our bar of 0.6, though an absorption also has the attraction that these leave out. The error in a change was 1.2 eV, against 2.1 for predicting none. HSE06's thermodynamic levels in two silicate glasses failed against redox potentials in melts: under 80% of pairs were in order, and changes were worse than predicting none. A melt compensates each charge and these cells don't, and the errors follow the defect's charge, by about 1 eV for each unit.", "definitions": "A level is the Fermi level at which two relaxed charges are equal in energy, whatever barrier lies between them. A vertical level keeps the atoms of its first charge, and has no attraction between electron and hole. Each method's edges are its own highest filled and lowest empty levels of the same cell with nothing added. They can be tail states, and they and the film's own traps can lie on the miscoordinated atoms that a fast quench leaves. U is the level at which a charge gains an electron less that at which it loses one. It is given only at sites where every carrier is on or beside the defect, so its mean needn't be the difference of the mean levels. A carrier counts as spread if under about half of it lies in a sphere of 15 atoms' volume. So small a cell can't hold a shallow, hydrogen-like state. A state with no unpaired electron is spin-restricted. Each method has its own state of each charge, which is the lowest that it found, except that one with a spread carrier has to be 0.7 eV lower to count, and one with a carrier trapped elsewhere 0.5 eV. Charges that weren't tried can be lower, as the film itself can trap further carriers. A bond is any contact within 0.45 Å of the covalent radii's sum that no third atom bridges at over 80°. Formation energies have the Fermi level at the method's own valence edge, and exchange atoms with F₂ molecules and O₂ molecules. They leave out what the glass itself gained, where undoing the defect shows a gain.", "charges_tried": ["+1", "0", "−1"], "sites": 6, "levels": [{"charges": "+1/0", "above_valence_edge_in_hse06_ev": {"mean": 5.07, "standard_deviation": 0.33, "sites": 6}, "below_conduction_edge_in_hse06_ev": {"mean": 0.87, "standard_deviation": 0.28, "sites": 6}, "above_valence_edge_by_site_in_hse06_ev": [4.63, 5.59, 5.27, 5.0, 4.9, 5.03], "above_valence_edge_where_all_carriers_are_on_or_beside_the_defect_in_hse06_ev": {"mean": 5.16, "standard_deviation": 0.27, "sites": 5}, "above_valence_edge_in_r2scan_ev": {"mean": 4.19, "standard_deviation": 0.34, "sites": 6}, "notes_on_hse06": ["At 5 of the 6 sites the spin changes on the atoms beside the F, and hardly on the F itself.", "At 1 of the 6 sites a carrier lies mainly on the film's atoms beyond the defect's first neighbours at charge 0, in a trap that the film has anyway or that the defect made."]}, {"charges": "0/−1", "above_valence_edge_in_hse06_ev": {"mean": 4.55, "standard_deviation": 0.63, "sites": 6}, "below_conduction_edge_in_hse06_ev": {"mean": 1.39, "standard_deviation": 0.64, "sites": 6}, "above_valence_edge_by_site_in_hse06_ev": [4.87, 4.55, 4.06, 5.62, 3.91, 4.26], "above_valence_edge_where_all_carriers_are_on_or_beside_the_defect_in_hse06_ev": {"mean": 4.62, "standard_deviation": 0.69, "sites": 4}, "above_valence_edge_in_r2scan_ev": {"mean": 3.74, "standard_deviation": 0.59, "sites": 6}, "notes_on_hse06": ["At 4 of the 6 sites the spin changes on the atoms beside the F, and hardly on the F itself.", "At 1 of the 6 sites a carrier lies mainly on the film's atoms beyond the defect's first neighbours at charge 0, in a trap that the film has anyway or that the defect made.", "At 1 of the 6 sites a carrier lies mainly on the film's atoms beyond the defect's first neighbours at charge −1, in a trap that the film has anyway or that the defect made."]}, {"charges": "+1/−1", "above_valence_edge_in_hse06_ev": {"mean": 4.81, "standard_deviation": 0.33, "sites": 6}, "below_conduction_edge_in_hse06_ev": {"mean": 1.13, "standard_deviation": 0.32, "sites": 6}, "above_valence_edge_by_site_in_hse06_ev": [4.75, 5.07, 4.66, 5.31, 4.41, 4.64], "above_valence_edge_where_all_carriers_are_on_or_beside_the_defect_in_hse06_ev": {"mean": 4.89, "standard_deviation": 0.29, "sites": 5}, "above_valence_edge_in_r2scan_ev": {"mean": 3.97, "standard_deviation": 0.31, "sites": 6}, "notes_on_hse06": ["At 1 of the 6 sites a carrier lies mainly on the film's atoms beyond the defect's first neighbours at charge −1, in a trap that the film has anyway or that the defect made."]}], "vertical_levels": [{"from_charge": "0", "to_charge": "+1", "above_valence_edge_in_hse06_ev": {"mean": 3.08, "standard_deviation": 0.85, "sites": 5}, "below_conduction_edge_in_hse06_ev": {"mean": 2.88, "standard_deviation": 0.89, "sites": 5}, "above_valence_edge_by_site_in_hse06_ev": [null, 3.54, 1.58, 3.62, 3.35, 3.29], "notes_on_hse06": ["At 1 of the 6 sites there is no value, as a carrier lay away from the defect, the orbital nearest the gap wasn't the defect's, the changed state wasn't found on it, or a calculation failed. The mean leaves such sites out."]}, {"from_charge": "0", "to_charge": "−1", "above_valence_edge_in_hse06_ev": {"mean": 5.91, "sites": 1}, "below_conduction_edge_in_hse06_ev": {"mean": 0.13, "sites": 1}, "above_valence_edge_by_site_in_hse06_ev": [null, null, 5.91, null, null, null], "notes_on_hse06": ["At 5 of the 6 sites there is no value, as a carrier lay away from the defect, the orbital nearest the gap wasn't the defect's, the changed state wasn't found on it, or a calculation failed. The mean leaves such sites out."]}, {"from_charge": "−1", "to_charge": "0", "above_valence_edge_in_hse06_ev": {"mean": 2.77, "standard_deviation": 1.32, "sites": 4}, "below_conduction_edge_in_hse06_ev": {"mean": 3.2, "standard_deviation": 1.34, "sites": 4}, "above_valence_edge_by_site_in_hse06_ev": [2.04, 2.53, 1.8, 4.69, null, null], "notes_on_hse06": ["At 2 of the 6 sites there is no value, as a carrier lay away from the defect, the orbital nearest the gap wasn't the defect's, the changed state wasn't found on it, or a calculation failed. The mean leaves such sites out."]}], "u_by_charge_in_hse06_ev": {"0": {"mean": -0.6, "standard_deviation": 0.83, "sites": 4}}, "states_in_hse06": [{"charge": "+1", "sites_where_it_is_the_lowest_of_the_charges_tried_somewhere_in_the_gap": 6, "sites_by_unpaired_electrons": {"0": 6}, "bonds_of_the_added_F": {"Hf": {"mean_number": 1.8, "mean_length_angstrom": 2.26}, "Si": {"mean_number": 0.5, "mean_length_angstrom": 1.64}}, "formation_energy_in_hse06_ev": {"mean": -3.56, "standard_deviation": 0.27, "sites": 6}, "formation_energy_in_r2scan_ev": {"mean": -2.73, "standard_deviation": 0.27, "sites": 6}}, {"charge": "0", "sites_by_where_its_carriers_lie": {"on or beside the defect": 5, "some trapped elsewhere in the film": 1}, "sites_where_it_is_the_lowest_of_the_charges_tried_somewhere_in_the_gap": 2, "sites_by_unpaired_electrons": {"1": 6}, "sites_by_element_with_most_spin": {"Hf": 5, "Si": 1}, "the_guests_spin_and_bonds_are_of": "the 5 of these sites with no carrier elsewhere", "spin_on_the_added_F_where_the_state_has_unpaired_electrons": {"mean": 0.05, "standard_deviation": 0.03, "sites": 5}, "bonds_of_the_added_F": {"Hf": {"mean_number": 1.6, "mean_length_angstrom": 2.22}, "Si": {"mean_number": 0.4, "mean_length_angstrom": 1.62}}, "formation_energy_in_hse06_ev": {"mean": 1.51, "standard_deviation": 0.54, "sites": 6}, "formation_energy_in_r2scan_ev": {"mean": 1.46, "standard_deviation": 0.53, "sites": 6}}, {"charge": "−1", "sites_by_where_its_carriers_lie": {"on or beside the defect": 5, "some trapped elsewhere in the film": 1}, "sites_where_it_is_the_lowest_of_the_charges_tried_somewhere_in_the_gap": 6, "sites_by_unpaired_electrons": {"0": 6}, "the_guests_spin_and_bonds_are_of": "the 5 of these sites with no carrier elsewhere", "bonds_of_the_added_F": {"Hf": {"mean_number": 1.8, "mean_length_angstrom": 2.13}}, "formation_energy_in_hse06_ev": {"mean": 6.05, "standard_deviation": 0.56, "sites": 6}, "formation_energy_in_r2scan_ev": {"mean": 5.2, "standard_deviation": 0.51, "sites": 6}}], "film": {"cells": 6, "atoms_in_a_cell": {"Hf": 18, "O": 72, "Si": 18}, "atoms_of_all_its_cells_by_number_of_bonds_in_r2scan": {"Hf": {"5": 20, "6": 59, "7": 25, "8": 4}, "O": {"2": 219, "3": 196, "4": 17}, "Si": {"4": 107, "5": 1}}, "density_in_r2scan_rvv10_g_per_cm3": 5.42, "static_dielectric_constant_in_r2scan": 9.19, "electronic_dielectric_constant_in_r2scan": 3.09, "gap_in_hse06_ev": 5.94, "gap_in_r2scan_ev": 4.77, "cells_found_to_trap_one_hole_stably_with_nothing_added_in_hse06": "6 of 6", "level_of_that_hole_above_valence_edge_in_hse06_ev": {"mean": 0.82, "standard_deviation": 0.19, "sites": 6}, "cells_found_to_trap_one_electron_stably_with_nothing_added_in_hse06": "6 of 6", "level_of_that_electron_above_valence_edge_in_hse06_ev": {"mean": 5.36, "standard_deviation": 0.13, "sites": 6}}, "run_times": ["a batch of r²SCAN relaxations in our DFT code, 94 runs (108 atoms): 13 to 979 s each on 16 vCPUs (AMD EPYC).", "a batch of HSE06 relaxations in our DFT code, 32 runs (2 to 108 atoms): 12 to 653 s each on 16 vCPUs (AMD EPYC, Intel Xeon).", "a batch of HSE06 single points in our DFT code, 6 runs (108 atoms): 49 to 269 s each on 16 vCPUs (AMD EPYC)."]}